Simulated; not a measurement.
{"formula": "Tl2PtCl6", "space_group": "Fm-3m", "property": "lattice thermal conductivity", "of": {"temperature_K": 300}, "method": {"name": "the phonons' Boltzmann equation with three-phonon, four-phonon and isotope scattering, and wave-like tunnelling between branches, on forces from r²SCAN+rVV10", "program": "The DFT code, phono3py 4.13 and FourPhonon 1.3, with our own scripts for the force constants", "known_error": "In our test of r²SCAN near 300 K on 7 crystals with such strongly damped phonons, it was typically a factor of 1.4 from the measured value, and mostly too low."}, "notes": ["The conductivity is a mean over directions, for the perfect lattice as it is at 0 K, whether or not that survives to this temperature.", "The force constants were fitted to the forces in 56 randomly displaced supercells, with Born charges found by perturbation theory with r²SCAN.", "The strongest bonds set the cubic forces' share, which says little of a loosely held atom.", "The carriers' medians are weighted by the heat that each mode carries, and that of the free path needn't be the product of the other two. These medians follow whichever modes still carry the heat, so more scattering can raise them.", "Branches are counted from the lowest at each wavevector.", "The phonons' mesh has 1,331 wavevectors, and a listed mode's share of the heat is that of all its equivalent wavevectors together. The modes nearest Γ also stand for the longer waves that the mesh misses, so their shares, and those of the lowest frequencies, depend on the mesh. The four-phonon rates are sampled at random, so the lifetime and share of a mode that is scattered mostly that way can be far off.", "Tunnelling between branches is in the conductivity, and is left out of the shares of the heat and of the medians.", "The grains' walls are taken to scatter every phonon.", "Wavevectors q are in the reciprocal axes of the conventional cell.", "The vibrations are calculated without spin–orbit coupling, which can shift them with such heavy atoms.", "The remaining notes are on the crystal's structure and ground state.", "In our tests on compounds of Rh, Ir, Pd, Pt or Au with oxygen or a halogen, the gap in r²SCAN+rVV10 was typically 30 to 50% narrower than HSE06's, which may itself be too wide."], "caution": "Some of these results are doubtful; see the notes after them.", "values": {"conductivity_W_per_m_K": 0.48, "isotopically_pure_conductivity_W_per_m_K": 0.49, "conductivity_in_100_nm_grains_W_per_m_K": 0.41, "frequency_below_which_heat_is_carried_in_100_nm_grains_cm-1": {"50%": 27, "90%": 160}, "percent_of_heat_by_the_lowest_three_branches_in_100_nm_grains": 58, "lattice_thermal_diffusivity_mm2_per_s": 0.31, "isochoric_heat_capacity_MJ_per_m3_K": 1.54, "heat_carriers": {"median_free_path_nm": 8.5, "median_speed_km_per_s": 1.3, "median_lifetime_ps": 5.7, "percent_of_heat_capacity_that_carries_half_the_heat": 0.67}, "frequency_below_which_heat_is_carried_cm-1": {"50%": 23, "90%": 79}, "percent_of_heat_by_frequency_cm-1": {"0 to 20": 45, "20 to 40": 24, "40 to 60": 15, "60 to 80": 7, "80 to 100": 0, "100 to 120": 0, "120 to 140": 0, "140 to 160": 1, "160 to 180": 4, "over 180": 4}, "percent_of_heat_by_branch": {"1": 22, "2": 18, "3": 26, "4": 1, "5": 2, "6": 7, "7 to 27": 25}, "modes_that_carry_the_most_heat": [{"branch": 3, "at": "q = (1/11, 1/11, 1/11)", "equivalent_wavevectors": 8, "frequency_cm-1": 15, "speed_km_per_s": 2.6, "lifetime_ps": 25, "percent_of_heat": 8.8}, {"branch": 3, "at": "q = (2/11, 0, 0)", "equivalent_wavevectors": 6, "frequency_cm-1": 15, "speed_km_per_s": 2.4, "lifetime_ps": 30, "percent_of_heat": 6.1}, {"branch": 1, "at": "q = (1/11, 1/11, 1/11)", "equivalent_wavevectors": 8, "frequency_cm-1": 7, "speed_km_per_s": 1.3, "lifetime_ps": 56, "percent_of_heat": 4.9}, {"branch": 2, "at": "q = (1/11, 1/11, 1/11)", "equivalent_wavevectors": 8, "frequency_cm-1": 7, "speed_km_per_s": 1.3, "lifetime_ps": 56, "percent_of_heat": 4.9}, {"branch": 3, "at": "q = (3/11, 1/11, 1/11)", "equivalent_wavevectors": 24, "frequency_cm-1": 26, "speed_km_per_s": 2.2, "lifetime_ps": 6.6, "percent_of_heat": 3.5}, {"branch": 1, "at": "q = (3/11, 1/11, 1/11)", "equivalent_wavevectors": 24, "frequency_cm-1": 14, "speed_km_per_s": 1.4, "lifetime_ps": 14, "percent_of_heat": 3.0}, {"branch": 1, "at": "q = (2/11, 2/11, 0)", "equivalent_wavevectors": 12, "frequency_cm-1": 11, "speed_km_per_s": 1.2, "lifetime_ps": 35, "percent_of_heat": 2.9}, {"branch": 3, "at": "q = (2/11, 2/11, 0)", "equivalent_wavevectors": 12, "frequency_cm-1": 23, "speed_km_per_s": 2.3, "lifetime_ps": 7.9, "percent_of_heat": 2.5}], "heat_capacity_weighted_anharmonic_linewidth_percent_of_frequency": 5.7, "that_linewidth_without_four_phonon_scattering_percent": 2.7, "cubic_forces_at_classical_thermal_displacements_percent_of_harmonic": 17, "four_phonon_percent_of_heat_carrying_phonons_scattering": 34, "tunnelling_percent_of_conductivity": 19}, "structure": {"cell": {"a": 9.694}, "sites": [["Tl", "8c", 0.25, 0.25, 0.25], ["Pt", "4a", 0, 0, 0], ["Cl", "24e", 0.2399, 0, 0]], "relaxed_in": "r²SCAN+rVV10", "starting_structure": "a measured one from the Crystallography Open Database"}, "ground_state": {"method": "r²SCAN+rVV10", "program": "dft", "energy_above_hull_meV_per_atom": 0, "magnetic_order": "none"}, "notes_on_the_results": {"notes": ["The conductivity would be 63% higher without four-phonon scattering, and 1% lower in the relaxation-time approximation.", "Our own correction for the longest sound waves, which phono3py's mesh samples poorly, gives 11% of the conductivity.", "Tunnelling isn't calculated again for the mean values without four-phonon scattering, with one isotope of each element and in grains, but is held at 0.09 W/(m K).", "By the fitted force constants, the lowest optical mode at Γ is 35 cm⁻¹, with 100% of its kinetic energy on Tl; and the lowest mode of the waves that double the cell, at L, is 27 cm⁻¹, moving the atoms mostly across the wavevector, with 70% of its kinetic energy on Tl, 15% on Cl and 15% on Pt. Under 40 cm⁻¹ the fit can be off by tens of cm⁻¹, and can hide a weak instability.", "At 300 K its phonons are strongly damped. Heat then also shifts their frequencies, which is left out, and can change the value by a third or more.", "A separate calculation of its harmonic spectrum, by frozen waves, found no imaginary mode at its own wavevectors."]}, "run_times": {"this_property": ["Drawing of randomly displaced supercells: 1 s on 4 vCPUs (Intel Xeon).", "r²SCAN+rVV10 single point, 56 runs: from 8 s (27 atoms, 12 k-points) to 19 s (45 atoms, 9 k-points) on 16 vCPUs (AMD EPYC), summing to 11 min.", "r²SCAN+rVV10 single point, 4 runs (27 atoms, 9 k-points): 13 to 20 s each on 4 vCPUs (AMD EPYC), summing to 67 s.", "r²SCAN DFPT permittivity and Born charges with their ground state (9 atoms, 4×4×4 k-mesh, further k-points of its own for the field's response): 31 s on 4 vCPUs (AMD EPYC).", "phono3py and FourPhonon, phonon Boltzmann transport with three-phonon scattering and randomly sampled four-phonon processes, after a fit of force constants to given forces (9 atoms, 1,331 three-phonon q-points): 49 s on 16 vCPUs (Intel Xeon).", "Together these used 3.4 vCPU-hours."]}}